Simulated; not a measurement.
{"formula": "Tl2NpO4", "space_group": "I4/mmm", "property": "orbital make-up of the electronic states", "method": {"name": "r²SCAN+U (U = 1 eV on Np), with Löwdin's projections of the states", "program": "dft", "known_error": "We haven't tested it with a U on an f shell, and without a U another choice of orbitals often changes a share by 10 to 60% of itself, and typically moves a centre by 0.1 eV, or by 0.3 for an early metal's d and 0.7 for a metal's p."}, "notes": ["The DFT code projects the states on free atoms' orbitals, made orthogonal by Löwdin's method, and our own script averages over energy, so counts and shares are approximate.", "A shell's centre is the mean energy of the middle 80% of its filled states, over all its element's atoms, and its marks are the means around their 10% and 90% points. Its count includes its share of the bonds, so a formally empty shell has one too.", "What a shell has below the lowest energy that is counted, as in the 2s bands of N, O and F, is left out, so its count can be short.", "Energies are from the valence-band top, and states are counted down to −12 eV, or −17 for Tl 6s. A shell may have gaps between its marks, so its centre is a mean and needn't be a level. Weight in a distant band can pull a mark far out, and the centre too.", "The U lowers the filled states of the shell that it acts on and raises the empty ones, so these figures depend on its size.", "In reality the 5f states of Np are much changed by spin–orbit coupling and by correlation, which are left out, so their figures are only a rough guide.", "The shares of the highest filled and the lowest empty state are means over any states that are degenerate with them. Those within 0.3 eV can differ, since a flatter band nearby can outweigh that state.", "The rest of the states lies in shells that aren't named, such as most elements' outer s, or in no orbital, as between the atoms. Most metals' empty p shells aren't projected on, so their neighbours' counts and shares take in part of that weight.", "The d shell of Np is wide enough to take in part of the neighbours' states, so its weight in the filled states can be too high.", "These states are calculated without spin–orbit coupling, which would split Tl 6p.", "The remaining notes are on the crystal's structure and ground state.", "The ground state's moments on neptunium are the spins alone, without the orbital moments that spin–orbit coupling brings. The real moments on neptunium, and their order, may be quite different, or they may vanish.", "With spin–orbit coupling a gap in r²SCAN+U is usually too narrow, so it needn't be nearer the real one than the gap without.", "r²SCAN+U can choose the wrong magnetic order, or give one to a crystal that really has none."], "caution": "The crystal's structure or ground state is in some doubt; see the notes after the results.", "structure": {"cell": {"a": 4.341, "c": 13.882}, "sites": [["Tl", "4e", 0, 0, 0.3501], ["Np", "2a", 0, 0, 0], ["O", "4c", 0, 0.5, 0], ["O", "4e", 0, 0, 0.1357]], "relaxed_in": "r²SCAN+U (U = 1 eV on Np)", "starting_structure": "a calculated one from the Alexandria database"}, "values": {"filled_shells": {"Tl 6s": {"electrons_per_atom": 1.8, "centre_eV": -3.54, "lower_mark_eV": -5.5, "upper_mark_eV": -1.2}, "Tl 6p": {"electrons_per_atom": 0.5, "centre_eV": -3.21, "lower_mark_eV": -5.3, "upper_mark_eV": -1.2}, "Np 6d": {"electrons_per_atom": 1.8, "centre_eV": -4.09, "lower_mark_eV": -5.5, "upper_mark_eV": -2.5}, "Np 5f": {"electrons_per_atom": 3.6, "centre_eV": -1.8, "lower_mark_eV": -3.4, "upper_mark_eV": -0.6}, "O 2p": {"electrons_per_atom": 4.5, "centre_eV": -2.54, "lower_mark_eV": -4.5, "upper_mark_eV": -1.1}}, "shares_within_0.3_eV_of_the_valence_band_top_percent": {"O 2p": 67, "Tl 6s": 14, "Np 5f": 10, "Tl 6p": 2, "the rest": 7}, "shares_within_0.3_eV_of_the_conduction_band_bottom_percent": {"Np 5f": 92, "O 2p": 5, "Tl 6p": 1, "Np 6d": 1, "the rest": 2}, "shares_of_the_highest_filled_state_percent": {"O 2p": 69, "Tl 6s": 15, "Np 5f": 9, "Tl 6p": 1, "the rest": 6}, "shares_of_the_lowest_empty_state_percent": {"Np 5f": 94, "Tl 6p": 3, "O 2p": 2, "the rest": 2}}, "ground_state": {"method": "r²SCAN+U", "program": "dft", "energy_above_hull_meV_per_atom": 0, "magnetic_order": "antiferromagnetic"}, "notes_on_the_results": {"notes": ["The remaining notes are on the crystal's structure and ground state.", "The electrons with a U may settle in several states, and this is the lowest that a search found in this cell."]}, "run_times": {"this_property": ["r²SCAN+U single point with density of states (14 atoms, 100 k-points, 900-point k-mesh for the density of states, spin-polarised): 72 s on 16 vCPUs (Intel Xeon)."]}}